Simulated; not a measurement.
{"formula": "SrPb4S5", "space_group": "Immm", "property": "spin–orbit splittings at the band edges", "method": {"name": "r²SCAN with spin–orbit coupling", "program": "dft", "known_error": "In our tests on 11 semiconductors with no atom heavier than tellurium, r²SCAN's split-off energies were typically 5% under the measured ones (in Carrier and Wei, arXiv:cond-mat/0403409), while its gaps are usually too narrow, and its spin splittings have had only one test against measurement (Sakano et al., arXiv:1205.3005)."}, "notes": ["The bands, and so the gap, were made self-consistent with spin–orbit coupling, with no atom moved.", "The crystal has an inversion, which with time reversal keeps every level twofold, so no band's spins are split.", "Coordinates of k are in the reciprocal axes of the conventional cell.", "The remaining notes are on the crystal's structure and ground state.", "Without spin–orbit coupling, the gap in r²SCAN+rVV10 of a compound of Pb, Bi or Po can be far wider than the real one, as it is in PbTe and Bi₂Te₃.", "With spin–orbit coupling a gap in r²SCAN+rVV10 is usually too narrow, so it needn't be nearer the real one than the gap without."], "values": {"r²SCAN_gap_without_the_coupling_eV": 1.25, "r²SCAN_gap_with_the_coupling_eV": 0.66, "valence_top_at": "near k = (0, 0.47, 0.01)", "conduction_bottom_at": "near k = (0, 0.47, 0.01)", "valence_spin_splitting_meV": 0, "valence_spin_splitting_coefficient_α_eV_Å": 0, "conduction_spin_splitting_meV": 0, "conduction_spin_splitting_coefficient_α_eV_Å": 0}, "structure": {"cell": {"a": 4.215, "b": 5.954, "c": 21.088}, "sites": [["Sr", "2a", 0, 0, 0], ["Pb", "4i", 0, 0, 0.2004], ["Pb", "4i", 0, 0, 0.3996], ["S", "2d", 0.5, 0, 0.5], ["S", "4j", 0.5, 0, 0.1], ["S", "4j", 0.5, 0, 0.3002]], "relaxed_in": "r²SCAN+rVV10", "starting_structure": "a calculated one from the Alexandria database"}, "ground_state": {"method": "r²SCAN+rVV10", "program": "dft", "energy_above_hull_meV_per_atom": 5, "magnetic_order": "none"}, "notes_on_the_results": {"notes": ["Without the coupling, neither edge is a threefold level that lies clear of the other bands, so no split-off energy is given."]}, "run_times": {"this_property": ["r²SCAN single point, 2 runs (10 atoms): 9 s (40 k-points) and 10 s (200 k-points) on 4 vCPUs (Intel Xeon).", "r²SCAN single point with band energies, 3 runs (10 atoms, 40 k-points): from 12 s (bands at 9 k-points) to 22 s (bands at 61 k-points) on 4 vCPUs (Intel Xeon), summing to 55 s.", "r²SCAN+SOC single point with band energies (10 atoms, 40 k-points, with a search for the band edges over many further k-points): 15 s on 16 vCPUs (Intel Xeon).", "Together these used 8.9 vCPU-minutes."]}}